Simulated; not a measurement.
{"formula": "NaGa(SO4)2", "space_group": "C2/m", "property": "Bader charges", "method": {"name": "r²SCAN, with Bader's analysis of the density", "program": "our DFT code", "known_error": "In our tests on over 100 crystals, our DFT code's and VASP's mean charges of an element differed by 0.01 e in the median, and by about 0.3 e at most, in perchlorates, where our DFT code's match a calculation with all the electrons."}, "notes": ["A Bader charge is not an oxidation state: in a salt it's usually smaller, and in an alloy it also counts how the atoms share the space.", "Our own script averages the atoms' charges, and gives any maximum of the density on a bond between two like atoms of a non-metal or metalloid to those atoms.", "The remaining notes are on the crystal's structure and ground state.", "The gap in r²SCAN is typically 20 to 30% too narrow, by our tests."], "structure": {"cell": {"a": 7.898, "b": 5.123, "c": 7.075, "beta": 92.18}, "sites": [["Na", "2a", 0, 0, 0], ["Ga", "2c", 0, 0, 0.5], ["S", "4i", 0.362, 0, 0.7181], ["O", "4i", 0.2407, 0, 0.5536], ["O", "4i", 0.286, 0, 0.8995], ["O", "8j", 0.0273, 0.2636, 0.2985]], "relaxed_in": "r²SCAN", "starting_structure": "a calculated one from the Materials Project"}, "values": {"mean_charges_e": {"Na": 0.92, "Ga": 2.15, "S": 4.11, "O": -1.41}, "mean_basin_volumes_Å3": {"Na": 9.0, "Ga": 6.7, "S": 3.5, "O": 14.9}}, "ground_state": {"method": "r²SCAN", "program": "our DFT code", "energy_above_hull_meV_per_atom": 0, "magnetic_order": "none"}, "run_times": {"this_property": ["Our DFT code, r²SCAN single point with Bader charges (12 atoms, 288 k-points): 19 s on 4 vCPUs (Intel Xeon)."]}}